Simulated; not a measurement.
{"formula": "CrZn6", "space_group": "Fm-3m", "property": "orbital make-up of the electronic states", "method": {"name": "r²SCAN, with Löwdin's projections of the states", "program": "our DFT code", "known_error": "In our tests on 61 crystals, our DFT code and VASP agreed within 0.05 eV on a centre and 1 point on a share nine times in ten, but another choice of orbitals often changes a share by 10 to 60% of itself, and typically moves a centre by 0.1 eV, or by 0.3 for an early metal's d and 0.7 for a metal's p."}, "notes": ["Our DFT code projects the states on free atoms' orbitals, made orthogonal by Löwdin's method, and our own script averages over energy, so counts and shares are approximate.", "A shell's centre is the mean energy of the middle 80% of its filled states, over all its element's atoms, and its marks are the means around their 10% and 90% points. Its count includes its share of the bonds, so a formally empty shell has one too.", "In our tests against measurement (in arXiv:1505.05245 and arXiv:2007.11150), r²SCAN put the d states of Zn and Cd 1.6 to 3.2 eV too high.", "Energies are from the Fermi level, and states are counted down to −17 eV. A shell may have gaps between its marks, so its centre is a mean and needn't be a level. Weight in a distant band can pull a mark far out, and the centre too.", "Densities of states are of both spins, and are converged to about 5%, except beside narrow peaks and in dips. Those at the Fermi level are averaged over about 0.1 eV, so beside a steep edge they take in its tail.", "The remaining notes are on the crystal's structure and ground state.", "r²SCAN puts the magnetic metals Cr, Fe and Co too low in energy beside many of their compounds, so one that has been made can seem unstable, most of all where that element is among its competing phases.", "r²SCAN can give a metal moments that are too large, or that the real one lacks, and can choose the wrong order."], "caution": "Some of these results are doubtful; see the notes after them.", "structure": {"cell": {"a": 7.535}, "sites": [["Cr", "4a", 0, 0, 0], ["Zn", "24d", 0, 0.25, 0.25]], "relaxed_in": "r²SCAN", "starting_structure": "a guess, made by putting other elements into another crystal's structure, and relaxing or resizing it with learned potentials"}, "values": {"filled_shells": {"Cr 3d": {"electrons_per_atom": 5.6, "centre_eV": -1.79, "lower_mark_eV": -4.2, "upper_mark_eV": -0.5}, "Zn 3d": {"electrons_per_atom": 10.0, "centre_eV": -7.55, "lower_mark_eV": -8.2, "upper_mark_eV": -7.0}}, "states_at_the_fermi_level_per_eV_per_atom": 0.34, "mean_states_per_eV_per_atom_in_ranges_from_the_fermi_level": {"−1.5 to 0 eV": 0.44, "−0.3 to 0 eV": 0.37, "0 to 0.3 eV": 0.33, "0 to 1.5 eV": 0.34}, "shares_at_the_fermi_level_percent": {"Cr 3d": 42, "Zn 3d": 2, "the rest": 56}, "states_at_the_fermi_level_per_eV_per_atom_of_its_element": {"Cr 3d": 1.0, "Zn 3d": 0.008}}, "ground_state": {"method": "r²SCAN", "program": "our DFT code", "energy_above_hull_meV_per_atom": 62, "magnetic_order": "antiferromagnetic"}, "notes_on_the_results": {"notes": ["Within 1.5 eV of the Fermi level the density of states, per eV and atom and averaged over about 0.1 eV, is highest (0.80) at −1.35 eV. It stays above half of that from −2.23 to −1.18 eV, which reaches beyond those 1.5 eV. Within 1.5 eV of the Fermi level it is lowest (0.22) at +0.50 eV.", "The rest of the states lies in shells that aren't named, such as most elements' outer s, or in no orbital, as between the atoms. At the Fermi level it is so large that the named shells are a poor description. Most metals' empty p shells aren't projected on, so their neighbours' counts and shares take in part of that weight.", "The remaining notes are on the crystal's structure and ground state.", "In its magnetic order, a distortion strains the crystal by up to 0.3%, which is averaged out in the structure that is given."]}, "run_times": {"this_property": ["Our DFT code, r²SCAN single point with density of states (14 atoms, 245 k-points, 1,521-point k-mesh for the density of states, spin-polarised): 25 s on 16 vCPUs (AMD EPYC)."]}}